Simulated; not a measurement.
{"formula": "DyAl2", "space_group": "Fd-3m", "property": "electron–phonon coupling and superconductivity", "method": {"name": "Harmonic phonons and their coupling to the electrons by linear response in r²SCAN, without spin–orbit coupling, and then the isotropic Eliashberg equations, with an assumed μ* of 0.13, the conventional value (arXiv:cond-mat/9604124), which we take at the phonons' root mean square energy", "program": "our DFT code", "known_error": "In our tests on 39 superconductors it gave 0.3 to 5.5 times the measured transition temperature, and typically 1.3 times, on 20 its λ was typically 1.5 times the value inferred from experiment, and a few metals that hardly superconduct, or don't, got transitions of up to 12 K, but no crystal in those tests has 4f moments."}, "notes": ["The mesh of phonons stands for a supercell 14 Å wide. The electrons' smearing of 0.4 eV, with which the phonons were calculated, can hide a weak charge-density wave. For the sums over the Fermi surface, the phonons and their coupling were interpolated onto a much denser mesh.", "Our own script gets the gap at 0 K, which is Δ and not 2Δ, from the isotropic transition by Mitrović's fit, the coherence length from that gap, and the penetration depth from λ and the plasma energy, as means over directions for a crystal without defects.", "The remaining notes are on the crystal's structure and ground state.", "Dy is calculated as trivalent, with its 4f electrons held in the core, so their moment and levels are left out. Its PAW file is pslibrary's, regenerated with an added f projector that was set by agreement with VASP."], "caution": "Some of these results are doubtful; see the notes after them.", "structure": {"origin_choice": 2, "cell": {"a": 7.828}, "sites": [["Dy", "8a", 0.125, 0.125, 0.125], ["Al", "16d", 0.5, 0.5, 0.5]], "relaxed_in": "r²SCAN", "starting_structure": "a calculated one from the Materials Project"}, "values": {"electron_phonon_coupling_lambda": 0.49, "lambda_by_the_element_that_moves": {"Dy": 0.24, "Al": 0.26}, "three_lowest_branches_share_of_lambda_percent": 24, "most_strongly_coupled_share_of_the_zone_that_gives_half_of_lambda_percent": 42, "superconducting_temperature_without_4f_moments_K": 1.3, "superconducting_temperature_at_other_mu_star_without_4f_moments_K": {"0.10": 2.3, "0.16": 0.66}, "superconducting_temperature_anisotropic_without_4f_moments_K": 1.5, "superconducting_temperature_by_mcmillans_formula_without_4f_moments_K": 1.5, "superconducting_temperature_by_allen_and_dynes_formula_without_4f_moments_K": 1.6, "superconducting_gap_without_4f_moments_meV": 0.2, "gap_spread_without_4f_moments_percent": 23, "london_penetration_depth_without_4f_moments_nm": 66, "coherence_length_without_4f_moments_nm": 260, "sommerfeld_coefficient_with_phonon_enhancement_mJ_per_K2_per_mol_of_formula_units": 7.6, "states_of_both_spins_at_fermi_level_per_eV_per_atom": 0.72, "plasma_energy_eV": 3.7, "root_mean_square_fermi_speed_1e6_m_per_s": 0.38, "coupling_weighted_logarithmic_mean_phonon_energy_meV": 19, "coupling_weighted_root_mean_square_phonon_energy_meV": 24, "lambda_times_mean_square_phonon_energy_meV2": 280, "phonon_energy_below_which_half_of_lambda_lies_meV": 22, "highest_phonon_energy_meV": 49}, "ground_state": {"method": "r²SCAN", "program": "our DFT code", "energy_above_hull_meV_per_atom": 0, "magnetic_order_without_4f_moments": "none"}, "notes_on_the_results": {"notes": ["The anisotropic transition temperature is from equations that let the gap vary over the Fermi surface, and follow the density of states away from the Fermi level. At a quarter of that temperature, the middle 90% of the states at the Fermi level have gaps of 0.20 to 0.25 meV, a spread of 23% of their mean.", "With an eighth of the points on the mesh for the Fermi surface, λ comes out within 1%, and the transition within 0.1 K. The full mesh's density of states is within 3% of the converged one. The phonons' own mesh wasn't refined. At q = (0.5, 0.5, 0.5) in the reciprocal axes of the cell that is given, where a distortion would double the primitive cell, the phonons are merely interpolated, so an instability there could be missed.", "The Fermi level lies on a narrow peak, where the density of states is 30% above its mean over about 0.2 eV either way. The smeared phonons don't feel that peak, and scattering would wash it out, so λ may be too high. The 4f moments of Dy, which would break the pairs and could remove any transition, are left out.", "The remaining notes are on the crystal's structure and ground state.", "Learned potentials relaxed some other structures of this formula and put them higher, and DFT didn't calculate them, so one may still be lower."]}, "run_times": {"this_property": ["Our DFT code, r²SCAN single point, 2 runs (6 atoms): 4 s (4×4×4 k-mesh) and 9 s (9×9×9 k-mesh) on 4 vCPUs.", "Our DFT code, r²SCAN relaxation (6 atoms, 7×7×7 k-mesh, 2 steps): 6 s on 4 vCPUs (AMD EPYC).", "Our DFT code, r²SCAN DFPT electron–phonon coupling with its ground state, Boltzmann resistivity and Eliashberg equations (6 atoms, 432 k-points, 16-point q-mesh, 16,000-point fine k- and q-mesh): 15 min on 16 vCPUs (AMD EPYC).", "Together these used 4.1 vCPU-hours."]}}